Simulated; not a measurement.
{"formula": "Sr3LaCu4O8", "space_group": "Pmc2_1", "property": "refractive index and optical absorption", "method": {"name": "r²SCAN by independent particles, moved to HSE06's gap, without excitons, local fields, phonons or spin–orbit coupling", "program": "dft", "known_error": "We have no test on magnets, and in our tests on 54 other crystals with direct gaps over 1.2 eV, it missed the refractive index measured below the gap by 3% on average."}, "notes": ["The onsets share the error of HSE06's gap. In our tests on nine magnetic oxides of copper, HSE06's gap was always wider than the measured one, by 1.4 eV on average.", "The remaining notes are on the crystal's structure and ground state.", "r²SCAN binds monovalent Cu in oxides too weakly against divalent Cu and the metal, by about 0.1 eV for each Cu atom in our test against measurement. So it makes Cu₂O unstable against CuO and Cu, though the real one is stable.", "r²SCAN can choose the wrong magnetic order, or give one to a crystal that really has none."], "caution": "Some of these results are doubtful; see the notes after them.", "values": {"refractive_index_at_long_wavelengths": 2.32, "electronic_permittivity": 5.39, "refractive_index_at_589_nm": 2.53, "refractive_index_at_589_nm_by_polarisation": {"along a": 2.38, "along b": 2.61, "along c": 2.6}, "birefringence_at_long_wavelengths": 0.145, "birefringence_at_589_nm": 0.224, "abbe_number": null, "onset_of_direct_absorption_at_1_per_μm_eV": 3.05, "onset_above_band_gap_eV": 0.49, "onset_of_direct_absorption_at_10_per_μm_eV": 3.17, "direct_absorption_at_589_nm_per_μm": 0, "efficiency_of_an_ideal_solar_cell_0.5_μm_thick_by_direct_absorption_percent": 5.5}, "structure": {"cell": {"a": 3.662, "b": 10.944, "c": 11.042}, "sites": [["Sr", "2a", 0, 0.0055, 0], ["Sr", "2a", 0, 0.2175, 0.2708], ["Sr", "2a", 0, 0.4888, 0.0653], ["La", "2a", 0, 0.2845, 0.7937], ["Cu", "2b", 0.5, 0.035, 0.7454], ["Cu", "2b", 0.5, 0.2481, 0.531], ["Cu", "2b", 0.5, 0.2478, 0.034], ["Cu", "2b", 0.5, 0.4653, 0.3128], ["O", "2a", 0, 0.064, 0.7278], ["O", "2a", 0, 0.4693, 0.32], ["O", "2b", 0.5, 0.1061, 0.1329], ["O", "2b", 0.5, 0.1365, 0.4138], ["O", "2b", 0.5, 0.1522, 0.8872], ["O", "2b", 0.5, 0.3531, 0.1712], ["O", "2b", 0.5, 0.3566, 0.6534], ["O", "2b", 0.5, 0.387, 0.9277]], "relaxed_in": "r²SCAN", "starting_structure": "a calculated one from the Materials Project"}, "ground_state": {"method": "r²SCAN", "program": "dft", "energy_above_hull_meV_per_atom": 18, "magnetic_order": "antiferromagnetic"}, "notes_on_the_results": {"notes": ["Every transition is moved up by 2.14 eV, which makes the least direct gap 2.56 eV, as in HSE06. That is also its band gap.", "The transition across r²SCAN's least direct gap is weak: its Kane energy 2|p|²/m is 0.01 eV, as a mean over polarisations (0.00 along a, 0.00 along b and 0.04 along c). The first transition at that point whose mean Kane energy is 1 eV or more lies 0.62 eV higher.", "Direct absorption that is under 1 per μm, but can still matter in a thick piece, begins at the least direct gap of 2.56 eV.", "The polarisations' onsets lie close together: their spread, from where one reaches 1 per μm to where all do, is 0.05 eV.", "Up to 10 eV, the mean ε₂, smoothed by 0.1 eV, has peaks of 12 at 3.5 eV and 3.8 at 7.2 eV.", "The mean index rises by 0.2414 from 656 to 486 nm, for an Abbe number of 6.4, which doesn't count, since the crystal absorbs at or near those wavelengths.", "Sunlight (AM1.5G) offers 5.6 mA/cm² above the band gap of 2.56 eV, of which a film 500 nm thick on a mirror, with no reflection at its front, absorbs 2.7. With only the radiative loss of a perfect absorber with that gap, a film's efficiency would be 5.5%. That is as uncertain as the absorption near the edge.", "The shift exceeds the gap that it corrects, so the strength of the absorption near the edge is uncertain. Where that absorption is strong, the index is uncertain too, even at long wavelengths. In a magnet one shift for all transitions is crude, and those within an ion's own shell, which colour many such crystals, are missing. r²SCAN misplaces the f levels of La, so the transitions from or to them are unreliable.", "The remaining notes are on the crystal's structure and ground state.", "Without a U, the gap in r²SCAN of a compound with moments on an open d shell can be several times too narrow."]}, "run_times": {"this_property": ["HSE06 single point with band energies (64 atoms, 8 k-points, bands at 1 k-point, spin-polarised): 1.7 min on 32 vCPUs (AMD EPYC).", "r²SCAN single point with independent-particle optics (64 atoms, 120 k-points, 60-point k-mesh for the optics, 627 bands, k·p interpolation between the k-points, spin-polarised): 7.7 min on 32 vCPUs (AMD EPYC).", "r²SCAN single point with independent-particle optics (64 atoms, 120 k-points, 1 k-point for the optics, 181 empty bands, spin-polarised): 14 min on 16 vCPUs (AMD EPYC).", "Together these used 8.6 vCPU-hours."]}}